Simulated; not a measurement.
{"formula": "Rb3OBr", "space_group": "Pm-3m", "property": "effective masses", "method": {"name": "r²SCAN+rVV10 without spin–orbit coupling or phonons, as the bare bands' conductivity masses, averaged over each edge's carriers at 300 K", "program": "The DFT code and BoltzTraP2 26.3.1"}, "notes": ["The distance to the next band is the least at one k-point, among the states within 0.1 eV of the edge.", "The remaining notes are on the crystal's structure and ground state.", "A real form can lie above another if it is made at high pressure or temperature. DFT can also misrank two forms, as r²SCAN puts rutile above anatase, and hcp Co above bcc."], "caution": "Some of these results are doubtful; see the notes after them.", "structure": {"cell": {"a": 5.426}, "sites": [["Rb", "3c", 0, 0.5, 0.5], ["O", "1b", 0.5, 0.5, 0.5], ["Br", "1a", 0, 0, 0]], "relaxed_in": "r²SCAN+rVV10", "starting_structure": "a calculated one from the Materials Project"}, "values": {"electron_mass_mₑ": 0.37, "electron_density_of_states_mass_mₑ": 0.36, "effective_density_of_conduction_states_at_300_K_per_cm3": 5.4e+18, "conduction_bottom_at": "Γ", "distance_to_the_next_conduction_band_eV": 1.36, "hole_mass_mₑ": 1.4, "hole_density_of_states_mass_mₑ": 5.1, "effective_density_of_valence_states_at_300_K_per_cm3": 2.8e+20, "valence_top_at": "Γ", "distance_to_the_next_valence_band_eV": 0.0}, "ground_state": {"method": "r²SCAN+rVV10", "program": "dft", "energy_above_hull_meV_per_atom": 24, "magnetic_order": "none"}, "notes_on_the_results": {"notes": ["Three bands meet at the valence top.", "The gap of these bands, 0.74 eV, is well under HSE06's with spin–orbit coupling, 1.60, so their edges may be other states than the real ones, or have other shapes.", "The remaining notes are on the crystal's structure and ground state.", "The crystal lies 24 meV per atom above another structure of this formula, one built by analogy with a form of Rb₃OCl, in space group Pnma.", "At its size, the gap in r²SCAN+rVV10 is typically 20 to 40% too narrow, by our tests, and can be under half the real one."], "on_the_method": {"known_error": "These bands' gap is far from HSE06's, which our tests don't cover, and a light band's mass can then be off by a factor of two or more."}}, "run_times": {"this_property": ["r²SCAN+rVV10 single point with band energies, 4 runs (5 atoms, 128 k-points): from 6 s (bands at 1 k-point) to 12 s (bands at 116 k-points) on 4 vCPUs (AMD EPYC), summing to 36 s.", "r²SCAN+rVV10 single point with band energies, 3 runs (5 atoms, 128 k-points): from 5 s (bands at 241 k-points) to 7 s (bands at 320 k-points) on 16 vCPUs, summing to 19 s.", "BoltzTraP2, band interpolation and Boltzmann transport (5 atoms, 4 bands, 538 irreducible k-points): 27 s on 4 vCPUs (AMD EPYC).", "Together these used 9.3 vCPU-minutes."]}}